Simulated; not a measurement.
{"formula": "Ca5Ga2Si", "space_group": "I4/mcm", "property": "magnetic moments under pressure", "method": {"name": "r²SCAN, from cells of slightly less and more volume with the shape and atoms relaxed, at 0 K", "program": "dft", "known_error": "In our tests of r²SCAN on three strongly magnetic metals, the net moment's fall with pressure was within 12% of the measured one in two of them, but three times too small in YFe₂, and in 29 crystals whose d ln m/d ln V was 1 or more, another meta-GGA found no magnetic order in half, and typically differed by a factor of two in the rest."}, "caution": "The crystal's structure or ground state is in some doubt; see the notes after the results.", "structure": {"cell": {"a": 7.845, "c": 14.626}, "sites": [["Ca", "4c", 0, 0, 0], ["Ca", "16l", 0.1796, 0.6796, 0.1439], ["Ga", "8h", 0.3899, 0.8899, 0], ["Si", "4a", 0, 0, 0.25]], "relaxed_in": "r²SCAN", "starting_structure": "a calculated one from the Alexandria database"}, "values": {"log_moment_slope_with_log_volume": -0.51, "hydrostatic_bulk_modulus_GPa": 36.0}, "ground_state": {"method": "r²SCAN", "program": "dft", "energy_above_hull_meV_per_atom": 46, "magnetic_order": "ferromagnetic", "kind_of_order_is_decided_in_this_method": false}, "notes_on_the_results": {"notes": ["With 2% less and more volume (steps of 0.02 in ln V), and the shape and atoms relaxed, in the same magnetic order, the pressure changes by +0.75 and −0.69 GPa, which is a bulk modulus of 36.0 GPa. Each 1% of volume changes a by 0.28% and c by 0.44%.", "The integral of the spin density's size, which is 0.11 μB per atom, changes by +0.85% when squeezed and by −1.18% when stretched, so d ln m/d ln V is −0.51. The net moment changes by +0.011 and −0.014 μB per formula unit.", "The remaining notes are on the crystal's structure and ground state.", "The magnetic order is undecided, since the lowest states are too close to rank with confidence. DFT often gives a metal weak moments that the real one lacks, so this one's may not be real."]}, "run_times": {"this_property": ["r²SCAN relaxation in a fixed cell, 7 runs (16 atoms, 200 k-points, spin-polarised): from 38 s to 84 s (both of those: 1 step) on 16 vCPUs (Intel Xeon), summing to 6.7 min."]}}